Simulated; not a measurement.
{"formula": "SrBi2O4", "space_group": "R-3m", "property": "Bader charges", "method": {"name": "r²SCAN+rVV10, with Bader's analysis of the density", "program": "our DFT code", "known_error": "In our tests on over 100 crystals, our DFT code's and VASP's mean charges of an element differed by 0.01 e in the median, and by about 0.3 e at most, in perchlorates, where our DFT code's match a calculation with all the electrons."}, "notes": ["A Bader charge is not an oxidation state: in a salt it's usually smaller, and in an alloy it also counts how the atoms share the space.", "Our own script averages the atoms' charges, and gives any maximum of the density on a bond between two like atoms of a non-metal or metalloid to those atoms.", "The values leave out spin–orbit coupling.", "The remaining notes are on the crystal's structure and ground state.", "Without spin–orbit coupling, a wide gap in r²SCAN+rVV10 of an oxide of Bi is typically within about 10% of the measured edge of absorption."], "structure": {"cell": {"a": 3.966, "c": 29.43}, "sites": [["Sr", "3a", 0, 0, 0], ["Bi", "6c", 0, 0, 0.2275], ["O", "6c", 0, 0, 0.1041], ["O", "6c", 0, 0, 0.2957]], "relaxed_in": "r²SCAN+rVV10", "starting_structure": "a calculated one from the Alexandria database"}, "values": {"mean_charges_e": {"Sr": 1.65, "Bi": 1.75, "O": -1.28}, "mean_basin_volumes_Å3": {"Sr": 16.8, "Bi": 24.9, "O": 16.8}}, "ground_state": {"method": "r²SCAN+rVV10", "program": "our DFT code", "energy_above_hull_meV_per_atom": 72, "magnetic_order": "none"}, "notes_on_the_results": {"notes": ["The remaining notes are on the crystal's structure and ground state.", "The crystal lies 72 meV per atom above another structure of this formula, one from the Materials Project in space group C2/m."]}, "run_times": {"this_property": ["Our DFT code, r²SCAN+rVV10 single point with Bader charges (7 atoms, 392 k-points): 13 s on 4 vCPUs (AMD EPYC)."]}}